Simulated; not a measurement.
{"formula": "Cu2MgO4", "space_group": "Fd-3m", "property": "magnetic ground state among collinear orders", "method": {"name": "r²SCAN", "program": "dft", "known_error": "On insulators without a U in our tests, it told rightly whether a magnet has a net moment or is an antiferromagnet in 124 of 135, missed measured ordered moments by 0.4 μB on average, and gave an order to 9 of 22 that really have none. Its competing phases and elements may have used any of our builds. Put on one zero, their energies agreed within 0.13 meV per atom in nine of ten, but about one magnetic run in fifty ended in another state."}, "notes": ["The moments are spins alone, and a site's is that within a sphere whose radius is about 0.4 of its atom's shortest bond."], "caution": "Some of these results are doubtful; see the notes after them.", "values": {"magnetic_order": "ferromagnetic", "kind_of_order_is_decided_in_this_method": true, "net_moment_μB_per_formula_unit": 4.0, "magnetisation_T": 0.65, "site_moments_μB": {"Cu": 1.04, "O": 0.45}, "list_of_orders": [{"order": "parallel spins", "energy_meV_per_magnetic_atom": 0}, {"order": "spins opposed in 1/4 of the Cu–Cu pairs at 2.93 Å and half at 5.08 Å", "energy_meV_per_magnetic_atom": 10.2}, {"order": "spins opposed in 1/3 of the Cu–Cu pairs at 2.93 Å and 2/3 at 5.08 Å", "energy_meV_per_magnetic_atom": 13.4}, {"order": "spins opposed in 2/3 of the Cu–Cu pairs at 2.93 Å and 1/3 at 5.08 Å", "energy_meV_per_magnetic_atom": 48}]}, "structure": {"origin_choice": 2, "cell": {"a": 8.295}, "sites": [["Cu", "16c", 0, 0, 0], ["Mg", "8b", 0.375, 0.375, 0.375], ["O", "32e", 0.2386, 0.2386, 0.2386]], "relaxed_in": "r²SCAN", "starting_structure": "a calculated one from the Materials Project"}, "ground_state": {"method": "r²SCAN", "program": "dft", "energy_above_hull_meV_per_atom": 24}, "notes_on_the_results": {"notes": ["By their coarse meshes of k-points, the list's energies can be several meV off.", "The crystal's relaxation began in space group C2/m with 14 atoms in the primitive cell, and ended within 0.03 Å of the higher symmetry of space group Fd-3m.", "Another structure of this formula, one from the Materials Project in space group I4_1/a, lies 12 meV per atom below the crystal.", "This is the lowest state found from six collinear starts. The list's distances and energies, per Cu, are from rougher runs with fewer k-points, on the structure relaxed from parallel spins. With the two compared states relaxed and with the full k-points, the best other state lies 9.0 meV per Cu higher. The list leaves out further states, from +80 up.", "Without a U, the gap in r²SCAN of a compound with moments on an open d shell can be several times too narrow."]}}